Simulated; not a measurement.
{"formula": "Na3Pr2NdSe6", "space_group": "C2/m", "property": "band gap", "method": {"name": "HSE06, without phonons or spin–orbit coupling", "program": "our DFT code", "known_error": "In our tests on six semiconductors with 4f electrons in the core, HSE06's gap was narrower than the measured one, mostly an edge of absorption, by 0.35 eV on average and by up to 0.6."}, "notes": ["HSE06's band edges were sought on its k-mesh, at points where the ground state's bands lie at or near their edges, and where its own levels pointed to a narrower gap. So a place that symmetry doesn't fix is usually taken from those bands, and is only rough.", "Real 4f levels can lie within the gap, and absorb light below it.", "Coordinates of k are in the reciprocal axes of the conventional cell.", "The remaining notes are on the crystal's structure and ground state.", "Pr and Nd are calculated as trivalent, with their 4f electrons held in the core, so those moments and levels are left out. Their PAW files are pslibrary's, regenerated with an added f projector that was set by agreement with VASP."], "structure": {"cell": {"a": 7.397, "b": 12.808, "c": 7.312, "beta": 109.72}, "sites": [["Na", "2a", 0, 0, 0], ["Na", "4g", 0, 0.3332, 0], ["Pr", "4h", 0, 0.1667, 0.5], ["Nd", "2d", 0, 0.5, 0.5], ["Se", "4i", 0.2493, 0, 0.7415], ["Se", "8j", 0.2464, 0.3343, 0.7417]], "relaxed_in": "r²SCAN+rVV10", "starting_structure": "a calculated one from the Alexandria database"}, "values": {"band_gap_eV": 2.49, "gap_type": "indirect", "valence_top_at": "near k = (0, 0.33, 0)", "conduction_bottom_at": "zone-boundary point k = (0, 1, 0)", "least_direct_gap_eV": 2.89, "least_direct_gap_at": "zone-boundary point k = (0.5, 0.5, −0.5)"}, "ground_state": {"method": "r²SCAN+rVV10", "program": "our DFT code", "energy_above_hull_meV_per_atom": 0, "band_gap_eV": 2.05, "magnetic_order_without_4f_moments": "none"}, "run_times": {"this_property": ["Our DFT code, HSE06 single point with band energies (12 atoms, 30 k-points, bands at 6 k-points): 3.9 min on 16 vCPUs (Intel Xeon)."]}}